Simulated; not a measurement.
{"subject": "Segregation of Al in place of Ir to the coincidence interface of IrAl(110) with Ta-terminated WC-type TaN(0001)", "series": ["Guests in place of Ir at the coincidence interface of IrAl(110) with Ta-terminated WC-type TaN(0001), in which the guest changes", "Al in place of Ir at the interfaces of IrAl (CsCl type), in which the other material or the faces that meet changes"], "method": "Plane-wave PAW r²SCAN, at a cutoff of 570 eV, with no spin–orbit coupling, zero-point energy or entropy. The periodic cell has 220 sites and one guest for every 1.14 nm² of the interface, 9.9 Å from its images. Its size is fixed, and its second interface, whose atoms are held, is 13.0 Å away across the IrAl. The learned potential PET-MAD proposed forms at the interface from 80 starts. r²SCAN relaxed 8 of those forms, mostly the likeliest to be lowest. The perfect crystal, in a cell of 128 sites, was searched likewise. A guest beside a vacancy wasn't tried, and a large one may lie lower there. Nor was it tried on the sites of the TaN or inside that, where it may lie lower. Relaxations ran to 0.015 eV/Å, looser than the program's default, on 4 k-points with a Gaussian smearing of 0.25 eV. Each energy is a single point on 21 k-points, at a smearing of 0.15 eV, with a search for lower electronic states, extrapolated to no smearing. In those the program solves a few k-points and interpolates to the rest, which isn't its default, and the search's trials take a coarser mesh. The other cells' meshes are about as dense. The other methods are such single points on r²SCAN's lowest structures, scaled to their own volume of IrAl: PBEsol (480 eV, lengths × 0.9984) and RPBE (480 eV, lengths × 1.0128). Neighbours are an element's atoms up to 1.25 times as far as its nearest. A Bader charge is left out where the program warned that the basins are ill-defined. A segregation energy is a form's energy less that of the guest's lowest form in the perfect crystal, so a negative one means that the interface binds it. Whether the guest would dissolve or precipitate isn't tested.", "known_errors": "In our tests on 6 cases at interfaces, twice the area moved the lowest segregation energy by 0.04 eV on average (8% of the mean size, and at most 0.11 eV), and the change in the work of separation by 0.07 eV on average (8% of the mean size, and at most 0.18 eV). Harder searches on other potentials found a form over 0.05 eV lower, in the bulk or at the interface, in none of 20 random cases, and on the faces in 4 of 20. None of those tests had a compound wire or SiO2. Perfect IrAl is barely stable against vacancies, and in r²SCAN slightly unstable. ", "lab_check": "Too few measurements could be compared to pass or fail our segregation energies at interfaces. Against the only one, a loosely measured enthalpy at Al's interface with Al₂O₃, r²SCAN bound the guest too weakly, by 57% of the measured size.", "clean_interface": {"method": "r²SCAN", "surface_cells_of_wire_and_partner": [9, 16], "angle_between_their_shortest_lattice_vectors_deg": 5.9, "wire_strain_percent": 0, "partner_principal_strains_percent": [-0.4, -4.2], "wire_thickness_A": 13.0, "partner_thickness_A": 11.1, "wire_atoms_in_a_full_layer": 18, "wire_atoms_added_at_the_interface": 0, "wires_outer_layers": [{"atoms": 18, "spacing_from_the_partners_first_layer_A": 2.38}], "pairs_across_the_interface": {"Al-N": {"shortest_A": 3.87}, "Al-Ta": {"shortest_A": 2.74, "within_3.49_A": {"pairs_per_nm2": 24.5, "mean_A": 2.96}}, "Ir-N": {"shortest_A": 3.82}, "Ir-Ta": {"shortest_A": 2.73, "within_3.73_A": {"pairs_per_nm2": 27.2, "mean_A": 3.01}}}, "work_of_separation_J_m2": 4.76, "work_of_parting_one_layer_within_the_wire_J_m2": 3.9, "found_by": "learned potentials' searches over translations and the number of the wire's formula units, with the lowest forms relaxed in r²SCAN. The orientation and termination were chosen, and the interface was kept sharp."}, "in_the_perfect_crystal": [{"form": "in place of Ir", "r²SCAN": {"site_without_the_guest": {"neighbours": "8 Al at a mean 2.59 Å and 6 Ir at a mean 2.99 Å", "Voronoi_volume_A3": 13.4}, "guest_to_neighbours_A": {"Al": [2.64, 2.64, 2.64, 2.64, 2.64, 2.64, 2.64, 2.64], "Ir": [2.94, 2.94, 2.94, 2.94, 2.94, 2.94]}, "guest_Voronoi_volume_A3": 13.8, "largest_move_of_the_host_A": 0.05, "guest_Bader_charge_e": 1.59}}], "at_the_interface": [{"form": "in place of Ir, 1.2 Å from the plane", "such_places_per_nm2": 0.88, "r²SCAN": {"site_without_the_guest": {"neighbours": "6 Al at a mean 2.57 Å, 3 Ta at a mean 2.95 Å and 4 Ir at a mean 3.01 Å", "Voronoi_volume_A3": 14.2}, "guest_to_neighbours_A": {"Al": [2.58, 2.61, 2.65, 2.66, 2.73, 2.75], "Ta": [2.68, 2.89, 2.96], "Ir": [2.92, 2.99, 3.0, 3.18]}, "guest_Voronoi_volume_A3": 14.9, "largest_move_of_the_host_A": 0.11, "segregation_energy_eV": -0.6}}, {"form": "in place of Ir, 1.2 Å from the plane", "such_places_per_nm2": 0.88, "r²SCAN": {"site_without_the_guest": {"neighbours": "6 Al at a mean 2.57 Å, 3 Ta at a mean 2.95 Å and 4 Ir at a mean 3.00 Å", "Voronoi_volume_A3": 14.2}, "guest_to_neighbours_A": {"Al": [2.59, 2.63, 2.65, 2.66, 2.67, 2.7], "Ta": [2.7, 2.85, 3.15], "Ir": [2.95, 2.95, 2.98, 3.02]}, "guest_Voronoi_volume_A3": 14.8, "largest_move_of_the_host_A": 0.11, "guest_Bader_charge_e": 0.82, "segregation_energy_eV": -0.55}}, {"form": "in place of Ir, 1.2 Å from the plane", "such_places_per_nm2": 0.88, "r²SCAN": {"site_without_the_guest": {"neighbours": "6 Al at a mean 2.59 Å, 3 Ta at a mean 2.96 Å and 4 Ir at a mean 3.05 Å", "Voronoi_volume_A3": 14.6}, "guest_to_neighbours_A": {"Al": [2.58, 2.59, 2.66, 2.68, 2.77, 2.8], "Ta": [2.67, 2.82, 2.96], "Ir": [2.86, 3.01, 3.06, 3.28]}, "guest_Voronoi_volume_A3": 15.0, "largest_move_of_the_host_A": 0.22, "segregation_energy_eV": -0.46}}, {"form": "in place of Ir, 1.2 Å from the plane", "such_places_per_nm2": 0.88, "r²SCAN": {"site_without_the_guest": {"neighbours": "6 Al at a mean 2.59 Å, 3 Ta at a mean 2.97 Å and 4 Ir at a mean 2.99 Å", "Voronoi_volume_A3": 14.2}, "guest_to_neighbours_A": {"Al": [2.59, 2.62, 2.64, 2.67, 2.68, 2.68], "Ta": [2.74, 2.8, 3.38], "Ir": [2.91, 2.93, 2.95, 2.95]}, "guest_Voronoi_volume_A3": 14.7, "largest_move_of_the_host_A": 0.1, "guest_Bader_charge_e": 1.0, "segregation_energy_eV": -0.44}}, {"form": "in place of Ir, 1.2 Å from the plane", "such_places_per_nm2": 0.88, "r²SCAN": {"site_without_the_guest": {"neighbours": "6 Al at a mean 2.59 Å, 3 Ta at a mean 2.95 Å and 4 Ir at a mean 2.99 Å", "Voronoi_volume_A3": 14.3}, "guest_to_neighbours_A": {"Al": [2.59, 2.62, 2.65, 2.67, 2.68, 2.72], "Ta": [2.75, 2.78, 3.34], "Ir": [2.91, 2.92, 2.93, 2.98]}, "guest_Voronoi_volume_A3": 14.7, "largest_move_of_the_host_A": 0.09, "segregation_energy_eV": -0.36}}, {"form": "in place of Ir, 1.2 Å from the plane", "such_places_per_nm2": 0.88, "r²SCAN": {"site_without_the_guest": {"neighbours": "6 Al at a mean 2.59 Å, 3 Ta at a mean 2.91 Å and 4 Ir at a mean 2.99 Å", "Voronoi_volume_A3": 14.3}, "guest_to_neighbours_A": {"Al": [2.59, 2.65, 2.67, 2.69, 2.69, 2.72], "Ta": [2.72, 2.82, 3.12], "Ir": [2.92, 2.93, 2.96, 3.02]}, "guest_Voronoi_volume_A3": 14.8, "largest_move_of_the_host_A": 0.1, "segregation_energy_eV": -0.32}}, {"form": "in place of Ir, 1.1 Å from the plane (the roomiest site)", "such_places_per_nm2": 0.88, "r²SCAN": {"site_without_the_guest": {"neighbours": "6 Al at a mean 2.62 Å, 3 Ta at a mean 2.92 Å and 4 Ir at a mean 3.06 Å", "Voronoi_volume_A3": 14.7}, "guest_to_neighbours_A": {"Al": [2.61, 2.65, 2.67, 2.7, 2.74, 2.78], "Ta": [2.68, 2.72, 3.17], "Ir": [2.93, 3.03, 3.06, 3.09]}, "guest_Voronoi_volume_A3": 15.1, "largest_move_of_the_host_A": 0.13, "segregation_energy_eV": -0.09}}, {"form": "in place of Ir, 3.4 Å from the plane (the tightest site)", "such_places_per_nm2": 0.88, "r²SCAN": {"site_without_the_guest": {"neighbours": "8 Al at a mean 2.59 Å and 6 Ir at a mean 2.99 Å", "Voronoi_volume_A3": 13.4}, "guest_to_neighbours_A": {"Al": [2.61, 2.62, 2.65, 2.65, 2.65, 2.67, 2.67, 2.68], "Ir": [2.87, 2.91, 2.93, 2.94, 2.98, 3.02]}, "guest_Voronoi_volume_A3": 13.9, "largest_move_of_the_host_A": 0.09, "guest_Bader_charge_e": 1.57, "segregation_energy_eV": 0.06}}], "lowest_form": {"segregation_energy_eV": {"r²SCAN": -0.6, "PBEsol": -0.58, "RPBE": -0.58}, "agreement": "The methods agree on the sign. In r²SCAN, PBEsol and RPBE the interface binds the guest. They span 0.02 eV, or 3% of the largest."}, "cohesion": {"method": "The cell is parted between its two materials by 13 Å of vacuum, with a dipole correction, and relaxed. The change in the work of separation is the guest's energy on the faces less that in its lowest form at the interface (Rice and Wang's measure), so a positive one strengthens it and a negative one embrittles it. This is ideal brittle parting, with no plasticity, and it matters only as far as the guest gathers there. r²SCAN relaxed 3 of the potential's forms on the faces. The two materials stay joined at the cell's second interface.", "lab_check": "This sort missed its lab check, of the sign of a guest's effect on adhesion. With the guest in the lowest form that counted on either face, r²SCAN (in some cases r²SCAN+rVV10) had the right sign in 12 of 13 cases where it lowers a measured adhesion, and in 6 of 11 where it raises one (3 of 11 before we found values on oxides' faces unsound, and stopped counting them). With the guest kept on the wire's face those were 9 of 13 and 9 of 11. Most of the measurements are loose, and a bare face can be far more reactive than a real one.", "doubts": ["Some of these results are doubtful; see the notes after them."], "with_the_guest_on_the_face_of_the_wire": {"form": "in place of Ir, in the outermost plane of the face of IrAl", "r²SCAN": {"site_without_the_guest": {"neighbours": "6 Al at a mean 2.56 Å and 4 Ir at a mean 2.98 Å"}, "guest_to_neighbours_A": {"Al": [2.68, 2.68, 2.77, 2.77, 2.78, 2.78], "Ir": [2.79, 2.79, 2.95, 2.98]}, "largest_move_of_the_host_A": 0.21, "guest_Bader_charge_e": 1.21, "change_in_work_function_eV": -0.09, "segregation_energy_eV": -1.76}, "change_in_work_of_separation_eV_per_guest": {"r²SCAN": -1.15, "PBEsol": -1.15, "RPBE": -0.97}, "at_this_coverage": {"r²SCAN": {"J_m2": -0.16, "percent_of_the_clean_work": -3.4}}, "agreement": "The methods agree on the sign. In r²SCAN, PBEsol and RPBE it lowers the work of separation of the interface. They span 0.18 eV, or 16% of the largest."}, "with_the_guest_on_the_face_of_the_other_material": {"form": "2.1 Å beyond the outermost plane of the face of TaN, with one Ir site left empty on the other face", "r²SCAN": {"site_without_the_guest": {"neighbours": "6 Al at a mean 2.56 Å and 4 Ir at a mean 2.98 Å"}, "guest_to_neighbours_A": {"Ta": [2.69, 2.7, 2.71]}, "largest_move_of_the_host_A": 0.17, "change_in_work_function_eV": -0.4, "segregation_energy_eV": -0.82}, "change_in_work_of_separation_eV_per_guest": {"r²SCAN": -0.22, "PBEsol": -0.05, "RPBE": -0.17}, "at_this_coverage": {"r²SCAN": {"J_m2": -0.03, "percent_of_the_clean_work": -0.6}}, "agreement": "In r²SCAN and RPBE it lowers the work of this parting, which isn't the easiest. In PBEsol the value is within 0.05 eV of zero. They span 0.17 eV, or 77% of the largest."}, "notes_on_the_results": {"doubts": ["In r²SCAN, on the faces, the cell without the guest is magnetic, which may be an artefact.", "The clean IrAl parts more easily within itself, so this isn't where the joint would break, and its own atoms may also gain by staying on the other face."]}}, "structure": {"about": "The lowest form at the interface, relaxed in r²SCAN, in Å, from the guest outwards. The interface is normal to z.", "cell": [[8.981, 4.234, 0.0], [-8.981, 8.467, 0.0], [-0.547, 1.34, 24.128]], "atoms": "Al 0.00 0.00 0.00; Al 1.46 -2.12 -0.08; Al 1.47 2.16 -0.08; Al -1.59 -2.11 -0.10; Al 1.42 0.03 -2.25; Ta -1.07 0.79 2.32; Al -1.70 2.13 -0.05; Al -1.68 0.03 -2.18; Ta 1.71 0.50 2.28; Ir 2.92 0.03 -0.14; Ta 0.03 -1.89 2.29; Ir -0.13 2.08 -2.14; Ir -0.11 -2.03 -2.21; Ir -3.18 -0.03 -0.07; Ta -2.76 -1.60 2.30; Ta 0.68 3.20 2.32; N -1.25 -0.88 3.77; N 0.46 1.53 3.77; Ir -0.12 -4.17 -0.07; Ir 2.87 -2.09 -2.28; Ir 2.87 2.14 -2.24; N 1.57 -1.13 3.77; Ta 2.88 -2.10 2.30; Ir -0.24 4.28 -0.01; Ir -0.14 0.02 -4.33; Ir -3.12 -2.10 -2.26; Ir -3.16 2.14 -2.19; Ta -3.78 1.10 2.35; Ta -2.09 3.49 2.32; Al 4.35 -2.06 -0.08; N -2.33 1.81 3.81; Al 4.43 2.10 -0.12; Al 4.38 0.02 -2.23; Al 1.35 -4.20 -2.20; Al 1.32 4.25 -2.13; Al 1.35 2.14 -4.31; Al -1.61 -4.19 -2.22; Al 1.36 -2.09 -4.35; Al -1.65 4.24 -2.15; Ir 2.83 -4.17 -0.06; Al -1.63 2.14 -4.28; Ta 4.52 0.21 2.26; Ta 3.44 2.93 2.31; Al -1.62 -2.09 -4.34; Ta -1.60 -4.27 2.28; N 3.25 1.25 3.74; Al -4.66 0.02 -2.14; N -0.10 -3.52 3.75; Al -4.70 2.15 -0.04; Ta 1.26 -4.51 2.29; Ir 2.87 0.02 -4.37; Ir -3.14 0.02 -4.32; Ir -3.21 4.31 -0.03; Ta -1.03 0.82 5.22; Ta 0.09 -1.83 5.21; Ta 1.77 0.55 5.21; N -4.03 -0.58 3.78; N -0.63 4.20 3.79; N -2.92 -3.26 3.74; N 2.16 3.93 3.79; Ir 5.91 0.04 -0.09; N 4.39 -1.38 3.78; N 2.73 -3.77 3.77; Ir -0.14 -4.20 -4.34; Ir -0.14 4.25 -4.30; Ta -2.72 -1.57 5.21; Ta 0.66 3.21 5.23; Ir -6.21 0.03 0.00; Ta 2.90 -2.09 5.21; Ta -0.38 5.87 2.34; Al 4.34 -4.21 -2.18; Al 4.36 -2.09 -4.36; Ta -4.89 3.73 2.31; Ta -3.83 1.09 5.24; Al 1.35 0.02 -6.46; Ir 5.85 -2.08 -2.25; Ta 5.75 -2.34 2.32; Ta -2.14 3.47 5.24; Al -1.64 0.02 -6.44; Al -4.64 2.14 -4.30; Al -4.62 -2.09 -4.34; Ir 2.85 -4.21 -4.33; N -5.12 2.08 3.82; Ir -0.14 2.13 -6.41; N -3.43 4.46 3.78; Ir -0.14 -2.09 -6.46; Ir -3.13 4.25 -4.31; N -1.21 -0.85 6.67; N 0.47 1.53 6.67; Ir -6.15 2.14 -2.19; Ta -1.59 -4.21 5.21; Ta 3.46 2.93 5.22; Ta 4.58 0.29 5.20; N 1.59 -1.12 6.66; Ta 1.22 -4.47 5.22; Ta -6.56 1.37 2.36; Ir 5.86 0.03 -4.36; N -2.33 1.80 6.69; Ir 2.85 2.13 -6.44; Ir 2.85 -2.10 -6.47; Ir -3.13 2.14 -6.40; Ir -3.14 -2.09 -6.46; Ir -6.13 0.02 -4.30; N 3.28 1.27 6.66; N -0.10 -3.50 6.67; Al 7.31 -2.07 -0.06; Al 4.35 0.02 -6.48; Al 1.36 4.26 -6.41; N -4.02 -0.59 6.68; Al 1.36 -4.21 -6.46; Ta -0.45 5.85 5.24; Al -1.63 4.26 -6.42; Al -1.64 -4.21 -6.47; N -0.65 4.18 6.69; Al -4.63 0.02 -6.42; N -2.90 -3.23 6.66; Al -7.70 2.17 -0.05; N 2.16 3.91 6.69; Ta 5.71 -2.35 5.22; N 4.39 -1.38 6.67; Ta -4.95 3.74 5.23; N 2.71 -3.76 6.69; Ta -1.01 0.83 8.13; N 7.22 -1.64 3.79; Ta 1.79 0.56 8.11; Ta 0.10 -1.82 8.12; Ir -0.16 0.03 -8.55; Ta -6.63 1.36 5.25; N -5.14 2.06 6.70; Ta -2.70 -1.56 8.13; N -3.46 4.44 6.69; Ta 0.67 3.20 8.14; Al 7.34 -2.09 -4.33; Al 4.35 -4.21 -6.44; Ta 2.90 -2.09 8.13; Al 1.36 2.15 -8.57; Ir 5.85 -2.10 -6.45; Al -1.62 2.15 -8.54; Al 1.33 -2.10 -8.64; Ir -0.14 -6.32 -6.43; Al -7.63 2.14 -4.31; Al -1.66 -2.10 -8.62; Ir 2.83 0.02 -8.58; Ta -3.83 1.09 8.14; Ir -3.14 0.04 -8.52; N -7.92 2.34 3.81; Ta -2.15 3.47 8.15; Ir -6.13 2.14 -6.41; Ta -1.59 -4.21 8.13; Ta 3.48 2.94 8.13; Ta 4.59 0.29 8.12; Ir 8.83 -2.08 -2.22; Ta 1.21 -4.47 8.15; Ir -0.12 4.25 -8.49; Ir -0.15 -4.21 -8.56; N -1.19 -0.82 9.57; N 0.51 1.55 9.55; N 1.60 -1.09 9.56; Al 4.33 -2.10 -8.64; Al -4.61 2.14 -8.53; Ir 2.86 -4.22 -8.54; N 7.20 -1.65 6.69; Al -4.65 -2.09 -8.60; Ir -3.11 4.24 -8.51; N -2.32 1.81 9.57; Ta -0.47 5.84 8.15; N 3.31 1.29 9.55; N -0.10 -3.49 9.58; Ta 5.70 -2.36 8.14; Ta -4.96 3.73 8.15; Ir 5.82 0.02 -8.58; N -3.99 -0.57 9.59; Ir -6.12 0.03 -8.49; N -2.88 -3.22 9.56; N -0.66 4.16 9.61; N 2.17 3.91 9.60; Ta -6.64 1.35 8.15; N 4.39 -1.38 9.57; N -7.95 2.33 6.70; N 2.69 -3.77 9.61; Al 1.28 0.05 -10.72; Al -1.69 0.05 -10.70; Ir -0.14 2.19 -10.69; Ir -0.25 -2.07 -10.76; N -5.15 2.06 9.58; Ta -0.94 0.85 11.02; N -3.48 4.42 9.61; Ta 1.87 0.58 11.00; Ta 0.12 -1.81 11.03; Ir 2.81 2.21 -10.71; Ir 2.77 -2.12 -10.77; Ir -3.08 2.17 -10.68; Ir -3.22 -2.05 -10.74; Ta -2.65 -1.54 11.04; Al 7.35 -2.10 -8.59; Al 4.28 0.03 -10.72; Ta 0.70 3.17 11.08; Al 1.38 -4.25 -10.69; Al -1.55 4.27 -10.66; Ta 2.87 -2.09 11.04; Al 1.40 4.29 -10.68; Al -1.67 -4.23 -10.71; Al -7.61 2.14 -8.55; Al -4.64 0.05 -10.69; Ta -3.79 1.11 11.05; Ta -2.16 3.41 11.09; Ta -1.61 -4.25 11.05; Ta 4.64 0.29 11.02; Ta 3.53 2.94 11.06; Ta 1.13 -4.55 11.08; N 7.18 -1.66 9.58; Al 4.42 -4.23 -10.65; Ir 5.86 -2.14 -10.70; Ir -0.08 -6.35 -10.63; Ir -6.05 2.14 -10.65; Ta -0.52 5.81 11.06; Ta 5.65 -2.40 11.05; N -7.98 2.31 9.59; Ta -5.03 3.65 11.10; Ta -6.65 1.35 11.06"}, "run_times": ["relaxations with the learned potential PET-MAD, which propose the guest's sites, 3 runs (128 to 220 atoms): 44 to 537 s each on 16 vCPUs (AMD EPYC).", "r²SCAN relaxation, 2 runs (128 atoms): 139 to 151 s each on 8 vCPUs (AMD EPYC).", "r²SCAN single point, with a search for lower electronic states, in the DFT code, 12 runs (128 to 220 atoms): 34 to 899 s each on one H200.", "r²SCAN single point, with a search for lower electronic states, in the DFT code (128 atoms): 35 s on one H100.", "PBEsol stresses of the perfect crystal, for its lattice, in the DFT code (2 atoms): 8 s on 16 vCPUs (AMD EPYC).", "PBEsol single point, with a search for lower electronic states, in the DFT code, 3 runs (128 to 220 atoms): 77 to 1,397 s each on 16 vCPUs (AMD EPYC).", "RPBE stresses of the perfect crystal, for its lattice, in the DFT code (2 atoms): 8 s on 16 vCPUs (AMD EPYC).", "RPBE single point, with a search for lower electronic states, in the DFT code, 3 runs (128 to 220 atoms): 77 to 837 s each on 16 vCPUs (AMD EPYC, Intel Xeon).", "r²SCAN relaxation, 6 runs (220 atoms): 23 to 27 s each on one H200.", "r²SCAN relaxation, 9 runs (220 atoms): 404 to 725 s each on 16 vCPUs (AMD EPYC).", "r²SCAN single point, with a search for lower electronic states, in the DFT code (220 atoms): 1,474 s on 32 vCPUs (AMD EPYC).", "PBEsol single point, with a search for lower electronic states, in the DFT code, 4 runs (220 atoms): 41 to 81 s each on one H200.", "RPBE single point, with a search for lower electronic states, in the DFT code, 4 runs (220 atoms): 46 to 80 s each on one H200.", "r²SCAN relaxation, in which at least one calculation stopped for want of memory: 653 s on 16 vCPUs (AMD EPYC)."]}